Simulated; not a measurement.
{"formula": "Ca5Bi3", "space_group": "P6_3/mcm", "property": "phonon-limited electrical resistivity", "method": {"name": "An attempt at harmonic phonons and their coupling to the electrons by linear response in r²SCAN, without spin–orbit coupling, and then at the Boltzmann equation, whose result our own script scales to the converged plasma energy", "program": "dft", "known_error": "In our tests it gave 0.35 to 1.6 times the measured resistivities of 37 compounds, and typically 0.85 times."}, "notes": ["The second relaxation and the linear response have no dispersion forces."], "caution": "Some of these results are doubtful; see the notes after them.", "values": {"resistivity_300K_microohm_cm": null}, "structure": {"cell": {"a": 9.161, "c": 7.05}, "sites": [["Ca", "4d", "1/3", "2/3", 0], ["Ca", "6g", 0.2498, 0, 0.25], ["Bi", "6g", 0.6105, 0, 0.25]], "relaxed_in": "r²SCAN+rVV10", "starting_structure": "a calculated one from the Materials Cloud three-dimensional crystals database, as copied in the data set Massive Atomic Diversity"}, "ground_state": {"method": "r²SCAN+rVV10", "program": "dft", "energy_above_hull_meV_per_atom": 11, "magnetic_order": "ferromagnetic", "kind_of_order_is_decided_in_this_method": false}, "notes_on_the_results": {"notes": ["No value is given. The ground state has moments, which a run in PBEsol didn't keep, and this calculation is of the crystal without them.", "It is a semimetal or a poor metal, with a plasma energy of 1.0 eV in r²SCAN, whose few carriers depend too much on the functional and the mesh. The run for the linear response has 4.8 times as many states at the Fermi level as the ground state's, so its coupling could be that of another state. Relaxed again, its volume is 1.9% larger. The run's numbers follow all the same. They may be far off.", "The DFT code relaxed the crystal again in r²SCAN, where its volume is 1.9% larger. Linear response gave its harmonic phonons and their coupling to the electrons, on a mesh that stands for a supercell 14 Å wide. The electrons' smearing of 0.4 eV, with which the phonons were calculated, can hide a weak charge-density wave. For the sums over the Fermi surface, the phonons and their coupling were interpolated onto a much denser mesh.", "By the Boltzmann equation, phonons give a perfect crystal 750 μΩ cm at 300 K, as the inverse of its mean conductivity. It is 907 in the plane of a and b, and 557 along c.", "Carriers, in r²SCAN: a plasma energy of 0.98 eV, 0.49 states per eV per atom at the Fermi level, and a root mean square speed of 0.16 × 10⁶ m/s. The plasma energy is a root mean square over directions. It is 0.864 in the plane of a and b, and 1.18 along c. The density of states is averaged over much less than 0.1 eV, and a mean over that range differs from it.", "Scattering: λ = 0.70, and λ_tr = 0.73 with each collision counted by how much it turns the current. Half of λ_tr comes from phonons under 7.4 meV. The lifetime, by Drude's formula, is 6.80 fs.", "In μΩ cm, the resistivity is 1207 λ_tr over the square of the plasma energy in eV, times 0.99 for how fully 300 K excites the phonons, and times 0.83 for the rest: the current favours the states that scatter least, and the bands change within kT of the Fermi level. With only the temperature and the phonons' excitation changed, as in Ziman's formula, it rises by 0.341% per K at 300 K, and falls to 168 μΩ cm at 77 K, where that formula errs high. Half of the resistivity at 77 K comes from phonons under 7.2 meV.", "The mean free path, weighted by the current, is 2.12 nm. That is so short that a real crystal's resistivity would begin to saturate, below this value. A square wire 8 nm wide along c, the best of three directions at right angles, would have 615 μΩ cm, if its walls scatter every electron diffusely. Wires in other directions may differ: in our two tests on cubic metals, they gave up to 7% more in NiAl, and about twice as much in ReO₃.", "By Drude's formula, the resistivity is scaled from the plasma energy on the Fermi surface's mesh to the converged one. The mean free path isn't scaled, and its change with the mesh isn't given. With an eighth of the points on the mesh for the Fermi surface, the resistivity comes out within 1%, and the wire's differs by 1%. The density of states on the mesh for the Fermi surface is 3% below the converged one, so λ is probably about as much too low. The figure that is given for the states at the Fermi level is the converged one, and not the mesh's. The phonons' own mesh wasn't refined.", "The Fermi level lies on a narrow peak, where the density of states is 62% above its mean over about 0.2 eV either way. The smeared phonons don't feel that peak, and scattering would wash it out, so λ may be too high. Spin–orbit coupling is left out, which may matter with Bi.", "The remaining notes are on the crystal's structure and ground state.", "The crystal lies 11 meV per atom above another structure of this formula, one from the Materials Project in space group Pnma.", "The magnetic order is undecided, since a rougher run with opposed spins, which are slight within the atomic spheres, ended near or below parallel spins and wasn't followed up. DFT often gives a metal weak moments that the real one lacks, so this one's may not be real."]}, "run_times": {"this_property": ["r²SCAN single point (16 atoms, 36 k-points): 17 s on 4 vCPUs (Intel Xeon).", "r²SCAN single point (16 atoms, 252 k-points): 16 s on 16 vCPUs (Intel Xeon).", "r²SCAN relaxation (16 atoms, 96 k-points, 5 steps): 21 s on 16 vCPUs (Intel Xeon).", "r²SCAN DFPT electron–phonon coupling with its ground state, Boltzmann resistivity and Eliashberg equations (16 atoms, 4×4×4 k-mesh, 2×2×2 q-mesh, 12×12×12 fine k- and q-mesh): 30 min on 60 vCPUs (Intel Xeon).", "Together these used 30 vCPU-hours."]}}